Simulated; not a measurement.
{"formula": "MgAu5", "space_group": "C2/m", "property": "electric field gradients and quadrupole couplings", "method": {"name": "r²SCAN", "program": "dft", "known_error": "These runs use's own PAW data, which differ from the ground state's."}, "notes": ["The gradients are for atoms at rest. Vzz is the tensor's principal value of largest size. A coupling is the size of eQVzz/h, for the isotope's tabulated quadrupole moment Q (Stone, IAEA, INDC(NDS)-0833, 2021). A site's number counts its element's sites in the structure's order.", "Spin–orbit coupling is left out, which can move the gradients at and beside Au. In our tests it moved some heavy elements' by next to nothing, and Bi's in Bi₂Se₃ by over half."], "caution": "Some of these results are doubtful; see the notes after them.", "structure": {"cell": {"a": 5.03, "b": 8.772, "c": 5.052, "beta": 110.32}, "sites": [["Mg", "2a", 0, 0, 0], ["Au", "2d", 0, 0.5, 0.5], ["Au", "4g", 0, 0.3334, 0], ["Au", "4h", 0, 0.1635, 0.5]], "relaxed_in": "r²SCAN", "starting_structure": "a calculated one from the Alexandria database"}, "values": {"sites": {"Mg": {"Vzz_1e21_V_per_m2": 0.15, "asymmetry": 0.58, "isotope": "25Mg", "quadrupole_coupling_size_MHz": 0.722, "highest_NQR_line_MHz": 0.205}, "Au1": {"Vzz_1e21_V_per_m2": 13.3, "asymmetry": 0.42, "Vzz_axis": "towards a neighbouring Mg", "isotope": "197Au", "quadrupole_coupling_size_MHz": 176, "highest_NQR_line_MHz": 90.5}, "Au2": {"Vzz_1e21_V_per_m2": -7.42, "asymmetry": 0.29, "Vzz_axis": "at 26° to its shortest bond (to Au)", "isotope": "197Au", "quadrupole_coupling_size_MHz": 98.1, "highest_NQR_line_MHz": 49.7}, "Au3": {"Vzz_1e21_V_per_m2": 7.28, "asymmetry": 0.33, "Vzz_axis": "at 90° to its shortest bond (to Au)", "isotope": "197Au", "quadrupole_coupling_size_MHz": 96.3, "highest_NQR_line_MHz": 49.0}}}, "ground_state": {"method": "r²SCAN", "program": "dft", "energy_above_hull_meV_per_atom": 21, "magnetic_order": "none"}, "notes_on_the_results": {"notes": ["By Löwdin's projections in the DFT code, Au1's d orbitals hold 9.79 electrons, and dxy + dx²−y² − (dxz + dyz)/2 − dz² is 0.00, with z along the axis of Vzz; Au2's d orbitals hold 9.80 electrons, and dxy + dx²−y² − (dxz + dyz)/2 − dz² is +0.01, with z along the axis of Vzz; Au3's d orbitals hold 9.78 electrons, and dxy + dx²−y² − (dxz + dyz)/2 − dz² is 0.00, with z along the axis of Vzz. These counts move charge from anions to cations, so they compare only between sites with like neighbours, and to about 0.03 electron. A positive imbalance makes Vzz more positive, but uneven p orbitals, which aren't counted, often outweigh it.", "The gradient at Au1, Au2 and Au3 is less sure than the known error says. Those of linear gold(I) were 11 to 38% too small, and those of square-planar gold(III) up to 1.9 mm/s off, most of all where the measured one is near zero.", "At Mg, a coarser mesh of k-points may change the gradient by up to a quarter, or by 0.04 × 10²¹ V/m² where it is small.", "The remaining notes are on the crystal's structure and ground state.", "Another structure of this formula, one from Alexandria in space group Cmmm, lies 18 meV per atom below the crystal."]}, "run_times": {"this_property": ["r²SCAN single point with electric field gradients (6 atoms, 16×16×16 k-mesh): 27 s on 16 vCPUs (Intel Xeon).", "r²SCAN single point with electric field gradients on a coarser k-mesh as a check (6 atoms, 2,028 k-points): 1.9 min on 4 vCPUs (Intel Xeon).", "r²SCAN single point (6 atoms, 864 k-points): 73 s on 4 vCPUs (Intel Xeon).", "Together these used 20 vCPU-minutes."]}}